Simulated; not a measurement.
{"material": "amorphous SiO₂/largely crystalline HfO₂ with an oxide layer of 50% Sr and 50% Zr", "family": "dipole layers between amorphous silica and largely crystalline hafnia", "design": {"dopant": "Zr", "codopant": "Sr", "share": 50}, "added_cations_1e14_per_cm2": {"Sr": 3.63, "Zr": 3.63}, "method": "Learned potentials made this structure. NEP89 quenched the two films, and PET-MAD relaxed them, and then, with every mass set to 25 u, melted the middle of the stack at 5000 K, held it at 3200 K for 4.5 ps, cooled it to 1400 K in 9 ps and then to 100 K, and relaxed it. r²SCAN at 500 eV (PAW, Γ point, dipole correction) then relaxed it for up to 12 steps, towards 0.12 eV/Å. Atoms tagged 0 stayed where the potentials put them, and those tagged 2 moved as one body. The undoped stacks' and crystalline oxides' values were calculated beforehand in the DFT code, with the same PAW files. A threshold shift is the vacuum step of a blank, which is the same stack with a layer of HfO₂, less this stack's.", "check_against_measurements": "This method missed its check: for six elements, differences between mean shifts were 0.32 V off, where 0.25 was allowed and predicting no change gives 0.44. That supports a large change's direction, and not its size. The other quantities are unchecked. Measured with Sr alone, in other stacks: the most negative of five caps of unknown dose (Kirsch et al., Applied Physics Letters, 2008), whose shifts were 0.25 to 0.6 V in size (Sivasubramani et al., VLSI Symposium 2007). No measured shift was compared for Zr.", "limits": "There is no silicon channel, gate metal or fixed charge, and the layer was put at the interface by hand. The potentials have no explicit long-range electrostatics. PET-MAD's energies favour large dipoles more than r²SCAN's do, so it probably exaggerates differences between layers. The slab's free faces can set its gap. The melt's height is fixed by an assumed volume for each oxide, which the added thickness mostly repeats.", "note": "This is one small glass. Its step scatters from glass to glass by 0.6 to 1.2 V, depending on the layer, so only the mean of many is a prediction. A state's shares are as the DFT code divides it among the atoms, and another division would give other shares.", "zero_of_the_shifts": "The blank only adds HfO₂ to HfO₂, which should shift nothing, yet its vacuum step lies 0.26 ± 0.05 V from that of the stack with no layer, for an unknown cause. So the zero of these shifts is unsure by about that much, and those from the blank were mostly more negative than the measured ones.", "threshold_shift_of_all_cells_V": {"mean": -0.602, "standard_error": 0.078, "cells": 128, "mean_from_the_stack_with_no_layer": -0.338}, "r2SCAN": {"vacuum_step_hafnia_less_silica_eV": -0.27, "slab_gap_eV": 3.935, "highest_filled_state_shares": {"O": 0.95, "Si": 0.0, "Hf": 0.04, "Sr": 0.0, "Zr": 0.0}, "lowest_empty_state_shares": {"O": 0.57, "Si": 0.1, "Hf": 0.01, "Sr": 0.14, "Zr": 0.19}, "threshold_shift_V": -1.41, "largest_force_left_eV_per_angstrom": 0.107, "dopants": {"Sr": {"effective_coordination_number": 4.43, "oxygen_bond_angstrom": 2.452, "share_of_its_oxygens_on_Si": 0.29, "share_of_its_oxygens_on_Hf": 0.71}, "Zr": {"effective_coordination_number": 4.96, "oxygen_bond_angstrom": 2.062, "share_of_its_oxygens_on_Si": 0.47, "share_of_its_oxygens_on_Hf": 0.35}}, "Si_O_Si_bridges": 42, "oxygens_on_one_Si": 12, "O_O_bonds": 0}, "structure_from_the_learned_potentials": {"cell_angstrom": [10.5, 10.5, 29.0], "elements": "O O Si O O Si O Si Si O O O Si O O O O O O O O O O Si O O O O O Si Si O Si Si O O O O Si O O O O Si Si O Si Si Si O O Si Si O Si O O O Si O O O Si O Si O O Si O O O Si O O Hf O O O Hf O Hf O O O O O O Hf O O Hf O O O O O Hf O Hf O Hf O Hf O Hf Hf O Hf Hf Hf O Hf O O Hf O O Hf O Hf O Hf O O O O O O O O Hf Hf O Hf O O O O Hf O Hf O O O Sr Sr O O O Zr Zr Zr Zr O O O O O O O Sr O Sr O", "tags": "10111001000001111011110001100110010111100010001010000010110100100001101012122121121112211211112112221122221222212121212211221221111211122221121211111111111111111111", "positions_angstrom": [[5.073, 5.549, 12.826], [4.267, 9.809, 8.749], [1.66, 3.718, 10.961], [1.031, 5.03, 11.796], [0.033, 4.188, 16.414], [1.011, 0.326, 6.701], [6.202, 9.382, 6.828], [7.921, 1.405, 13.18], [4.406, 6.244, 7.17], [1.91, 1.123, 5.6], [3.037, 5.492, 7.561], [6.726, 3.792, 5.14], [10.164, 8.204, 6.589], [1.282, 6.755, 9.786], [9.403, 0.654, 13.461], [6.791, 0.247, 13.08], [8.091, 2.177, 11.722], [7.624, 4.59, 7.559], [2.137, 9.12, 10.288], [7.666, 2.326, 14.461], [8.07, 9.61, 15.082], [2.794, 1.057, 10.159], [8.337, 10.475, 7.819], [10.288, 6.881, 9.13], [7.386, 8.302, 8.867], [1.894, 3.996, 9.334], [7.447, 9.12, 11.268], [5.408, 3.419, 7.422], [9.9, 5.67, 8.124], [6.121, 9.572, 12.186], [0.193, 7.644, 15.246], [10.489, 1.35, 7.407], [3.357, 1.663, 6.127], [2.29, 7.569, 10.782], [8.288, 2.269, 6.487], [1.641, 7.525, 12.27], [3.842, 7.079, 10.934], [0.068, 6.479, 14.038], [7.627, 7.769, 10.352], [9.252, 4.658, 5.637], [2.946, 2.609, 7.408], [0.332, 9.541, 5.976], [6.507, 6.72, 10.862], [2.288, 4.052, 7.736], [7.985, 3.82, 6.168], [8.599, 2.178, 9.123], [7.403, 2.458, 10.246], [4.647, 9.438, 7.208], [2.807, 10.225, 9.282], [0.233, 6.815, 5.954], [1.908, 10.267, 7.926], [6.268, 4.406, 8.412], [8.918, 1.454, 7.725], [4.84, 5.424, 5.804], [1.287, 6.094, 12.979], [10.433, 8.205, 8.203], [4.756, 10.212, 11.628], [6.769, 3.939, 9.881], [7.622, 9.087, 7.482], [9.151, 7.143, 10.297], [4.16, 0.255, 6.354], [5.475, 5.844, 8.379], [9.503, 10.274, 14.905], [4.175, 7.852, 6.96], [10.364, 5.351, 6.592], [8.543, 8.26, 6.429], [1.026, 4.237, 6.735], [5.204, 6.831, 11.875], [0.174, 9.162, 14.606], [4.233, 2.712, 5.21], [6.053, 1.598, 10.206], [5.255, 3.833, 5.826], [2.818, 5.415, 17.69], [6.657, 0.717, 23.799], [6.964, 2.496, 19.717], [6.66, 4.216, 23.809], [1.406, 0.715, 23.8], [8.06, 0.761, 19.735], [2.701, 9.457, 23.431], [5.627, 0.819, 16.163], [6.847, 5.962, 19.654], [9.427, 2.465, 22.04], [5.555, 0.75, 20.203], [2.765, 10.061, 17.862], [5.548, 2.552, 18.186], [9.099, 7.717, 23.852], [6.705, 5.963, 21.848], [4.253, 4.2, 18.57], [5.543, 4.194, 20.211], [6.702, 9.467, 21.842], [1.685, 6.021, 19.741], [0.134, 9.414, 18.276], [2.718, 7.717, 19.534], [5.776, 7.952, 15.974], [6.706, 2.473, 21.846], [2.449, 5.52, 13.954], [9.608, 4.218, 18.328], [1.454, 5.961, 21.848], [2.704, 2.461, 23.433], [6.658, 7.718, 23.801], [9.522, 7.633, 18.378], [8.078, 7.696, 19.783], [7.953, 9.463, 23.426], [4.174, 9.459, 22.04], [0.04, 0.715, 22.326], [7.954, 2.463, 23.43], [4.803, 2.303, 13.182], [7.954, 5.964, 23.433], [2.703, 5.959, 23.435], [0.039, 7.714, 22.327], [3.847, 7.711, 23.858], [4.215, 0.756, 18.607], [3.852, 4.209, 23.86], [8.088, 4.148, 19.833], [5.288, 7.711, 22.33], [0.29, 5.998, 18.287], [4.176, 5.961, 22.047], [6.624, 9.58, 16.432], [1.406, 7.711, 23.803], [0.043, 4.214, 22.33], [0.269, 7.694, 20.191], [1.668, 9.474, 19.66], [9.098, 0.711, 23.851], [9.425, 9.465, 22.034], [2.838, 4.268, 20.014], [3.846, 0.706, 23.853], [1.456, 2.471, 21.846], [1.597, 7.271, 15.964], [0.282, 0.691, 20.142], [3.022, 2.446, 18.17], [6.808, 9.359, 19.746], [5.293, 4.213, 22.334], [0.249, 2.323, 18.262], [1.648, 2.454, 19.782], [5.466, 9.608, 18.23], [4.179, 2.464, 22.046], [1.452, 9.462, 21.844], [9.102, 4.212, 23.853], [5.288, 0.711, 22.328], [5.644, 7.696, 20.218], [9.531, 0.641, 18.354], [1.409, 4.214, 23.808], [8.059, 9.452, 17.917], [9.426, 5.964, 22.044], [0.119, 0.455, 11.171], [1.674, 1.594, 16.282], [5.598, 8.141, 12.801], [9.445, 7.461, 16.251], [0.286, 4.157, 20.102], [1.682, 5.13, 16.015], [6.602, 2.524, 16.164], [4.391, 1.669, 11.333], [4.11, 4.024, 13.822], [9.902, 0.667, 16.192], [5.6, 4.082, 15.453], [5.534, 5.731, 18.124], [2.849, 0.716, 20.107], [0.628, 2.547, 11.207], [8.254, 5.853, 18.013], [8.115, 2.588, 17.684], [3.82, 7.752, 17.386], [3.136, 3.446, 11.674], [7.142, 6.101, 15.824], [2.804, 3.519, 15.362]]}, "structure_after_r2SCAN": {"cell_angstrom": [10.5, 10.5, 29.0], "elements": "O O Si O O Si O Si Si O O O Si O O O O O O O O O O Si O O O O O Si Si O Si Si O O O O Si O O O O Si Si O Si Si Si O O Si Si O Si O O O Si O O O Si O Si O O Si O O O Si O O Hf O O O Hf O Hf O O O O O O Hf O O Hf O O O O O Hf O Hf O Hf O Hf O Hf Hf O Hf Hf Hf O Hf O O Hf O O Hf O Hf O Hf O O O O O O O O Hf Hf O Hf O O O O Hf O Hf O O O Sr Sr O O O Zr Zr Zr Zr O O O O O O O Sr O Sr O", "tags": "10111001000001111011110001100110010111100010001010000010110100100001101012122121121112211211112112221122221222212121212211221221111211122221121211111111111111111111", "positions_angstrom": [[5.063, 5.491, 12.823], [4.267, 9.809, 8.749], [1.621, 3.601, 10.886], [0.946, 4.932, 11.603], [-0.295, 3.676, 15.95], [1.011, 0.326, 6.701], [6.202, 9.382, 6.828], [7.866, 1.423, 13.022], [4.406, 6.244, 7.17], [1.91, 1.123, 5.6], [3.037, 5.492, 7.561], [6.726, 3.792, 5.14], [10.164, 8.204, 6.589], [1.302, 6.723, 9.711], [9.246, 0.496, 13.237], [6.664, 0.367, 12.812], [8.096, 2.271, 11.642], [7.624, 4.59, 7.559], [2.14, 9.065, 10.259], [7.605, 2.347, 14.285], [7.759, 9.156, 14.482], [2.743, 1.018, 10.151], [8.337, 10.475, 7.819], [10.288, 6.881, 9.13], [7.386, 8.302, 8.867], [1.845, 3.933, 9.289], [7.462, 9.072, 11.257], [5.408, 3.419, 7.422], [9.9, 5.67, 8.124], [6.089, 9.535, 12.088], [-0.097, 7.374, 14.938], [10.489, 1.35, 7.407], [3.357, 1.663, 6.127], [2.296, 7.511, 10.739], [8.288, 2.269, 6.487], [1.578, 7.431, 12.186], [3.834, 7.009, 10.906], [-0.146, 6.212, 13.728], [7.62, 7.729, 10.344], [9.252, 4.658, 5.637], [2.946, 2.609, 7.408], [0.332, 9.541, 5.976], [6.508, 6.676, 10.859], [2.288, 4.052, 7.736], [7.985, 3.82, 6.168], [8.599, 2.178, 9.123], [7.381, 2.472, 10.198], [4.647, 9.438, 7.208], [2.803, 10.19, 9.281], [0.233, 6.815, 5.954], [1.908, 10.267, 7.926], [6.268, 4.406, 8.412], [8.918, 1.454, 7.725], [4.84, 5.424, 5.804], [1.182, 5.968, 12.797], [10.433, 8.205, 8.203], [4.722, 10.097, 11.444], [6.75, 3.955, 9.879], [7.622, 9.087, 7.482], [9.156, 7.128, 10.293], [4.16, 0.255, 6.354], [5.475, 5.844, 8.379], [9.164, 9.893, 14.516], [4.175, 7.852, 6.96], [10.364, 5.351, 6.592], [8.543, 8.26, 6.429], [1.026, 4.237, 6.735], [5.185, 6.775, 11.868], [-0.095, 8.863, 14.243], [4.233, 2.712, 5.21], [6.057, 1.583, 10.115], [5.255, 3.833, 5.826], [2.455, 4.988, 17.346], [6.254, 0.189, 23.325], [6.561, 1.982, 19.264], [6.257, 3.688, 23.335], [1.003, 0.187, 23.325], [7.65, 0.238, 19.311], [2.298, 8.929, 22.956], [5.512, 0.336, 15.533], [6.471, 5.454, 19.192], [9.024, 1.937, 21.566], [5.142, 0.229, 19.739], [2.441, 9.434, 17.512], [5.14, 2.004, 17.704], [8.696, 7.189, 23.377], [6.302, 5.435, 21.373], [3.874, 3.676, 18.111], [5.143, 3.628, 19.739], [6.299, 8.939, 21.368], [1.312, 5.494, 19.275], [-0.232, 8.895, 17.843], [2.341, 7.186, 19.166], [5.579, 7.398, 15.603], [6.303, 1.945, 21.371], [2.316, 5.425, 13.799], [9.207, 3.711, 17.894], [1.051, 5.433, 21.373], [2.301, 1.933, 22.959], [6.255, 7.19, 23.326], [9.145, 7.13, 17.948], [7.679, 7.186, 19.324], [7.55, 8.935, 22.952], [3.771, 8.931, 21.566], [-0.363, 0.187, 21.852], [7.551, 1.935, 22.956], [4.654, 2.142, 13.119], [7.551, 5.436, 22.958], [2.3, 5.43, 22.961], [-0.364, 7.186, 21.852], [3.444, 7.183, 23.383], [3.781, 0.245, 18.177], [3.449, 3.681, 23.385], [7.692, 3.65, 19.387], [4.885, 7.183, 21.855], [-0.046, 5.477, 17.734], [3.773, 5.433, 21.572], [6.375, 9.067, 15.96], [1.003, 7.182, 23.328], [-0.36, 3.686, 21.856], [-0.136, 7.119, 19.703], [1.306, 8.938, 19.207], [8.695, 0.183, 23.376], [9.022, 8.937, 21.56], [2.451, 3.715, 19.554], [3.443, 0.178, 23.379], [1.053, 1.943, 21.372], [1.251, 7.001, 15.729], [-0.104, 0.169, 19.689], [2.597, 1.916, 17.673], [6.41, 8.858, 19.273], [4.89, 3.685, 21.859], [-0.173, 1.835, 17.84], [1.258, 1.944, 19.321], [5.152, 9.211, 17.694], [3.776, 1.935, 21.572], [1.049, 8.934, 21.369], [8.699, 3.684, 23.379], [4.885, 0.183, 21.853], [5.233, 7.211, 19.711], [9.152, 0.11, 17.979], [1.006, 3.686, 23.334], [7.732, 8.934, 17.48], [9.023, 5.436, 21.569], [0.062, 0.33, 11.028], [1.049, 1.49, 15.739], [5.555, 8.125, 12.744], [9.091, 7.094, 15.818], [-0.11, 3.683, 19.628], [1.25, 4.864, 15.744], [6.246, 2.103, 15.801], [4.392, 1.577, 11.276], [3.882, 3.897, 13.691], [9.426, 0.216, 15.864], [5.253, 3.772, 15.263], [5.125, 5.221, 17.745], [2.443, 0.227, 19.675], [0.627, 2.413, 11.192], [7.892, 5.349, 17.531], [7.717, 2.097, 17.307], [3.629, 7.242, 17.084], [3.11, 3.397, 11.575], [6.983, 5.617, 15.168], [2.442, 3.3, 15.026]]}, "run_times": ["melt and quench of 2 cells with the learned potential PET-MAD, 64 runs (164 atoms): 3,184 to 4,962 s each on 4 vCPUs (AMD EPYC, Intel Xeon).", "r²SCAN relaxation, 128 runs (164 atoms): 120 to 1,260 s each on 16 vCPUs (AMD EPYC, Intel Xeon).", "HSE06 single point, 4 runs (164 atoms): 461 to 1,024 s each on 16 vCPUs (AMD EPYC, Intel Xeon)."]}